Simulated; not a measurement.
{"series": "Ti in place of Ni at the grain boundaries of NiSi (MnP type)", "what_changes": "the boundary", "about": "These values are gathered from the members' own records, and the series may have further members that aren't given here. A pair of members is compared in the methods that have both. The methods disagree on it if two put it in opposite orders, each by more than any stated margin, and it's otherwise too close to tell if one is within that margin. Signs are counted likewise. A percentage is null where the mean size is within the margin. Agreement between methods doesn't show that they're right.", "quantities": [{"quantity": "segregation energy, in eV: the guest's lowest form at the boundary less its lowest in the bulk, so negative where it's bound", "methods_and_checks": ["r²SCAN relaxations, from a learned potential's search, with the other methods as single points on those structures, scaled to their own lattices. They're at 0 K, with one guest in a small periodic cell. A guest is kept to its named sort of site, in the bulk too, though it may prefer another. In our tests on 6 cases in conducting compounds, twice the area moved the lowest segregation energy by 0.03 eV on average (3% of the mean size, and at most 0.05 eV), and the change in the work of separation by 0.02 eV on average (2% of the mean size, and at most 0.03 eV). Harder searches on other potentials found a form over 0.05 eV lower, in the bulk or at the boundary, in 1 of 20 random cases, and on the faces in 1 of 20. The wider cells were of NiAl, RuAl and TiN, the searches were in those, ZrN and TaN, and neither had a silicide or an antisite. Too few measurements could be compared to pass or fail our segregation energies in conducting compounds. Against the only one, a loosely measured free energy in NiAl, r²SCAN bound the guest too strongly, by 438% of the measured size."], "members": [{"member": "(011) twin boundary", "r²SCAN": -0.38, "PBEsol": -0.33, "RPBE": -0.3}, {"member": "(101) twin boundary", "r²SCAN": -1.37, "PBEsol": -1.26, "RPBE": -1.07}, {"member": "(110) twin boundary", "r²SCAN": -0.71, "PBEsol": -0.69, "RPBE": -0.66}, {"member": "(111) twin boundary", "r²SCAN": -1.51, "PBEsol": -1.46, "RPBE": -1.31}], "agreement": {"margin": 0.05, "all methods": {"on_each_member's_sign": {"agree": 4, "disagree": 0}, "on_each_pair's_order": {"agree": 6, "disagree": 0}}, "PBEsol against r²SCAN": {"on_each_member's_sign": {"agree": 4, "disagree": 0}, "on_each_pair's_order": {"agree": 6, "disagree": 0}, "mean_difference": 0.0575, "mean_absolute_difference_as_percent_of_the_mean_size": 5.8, "mean_absolute_difference_in_changes_between_members_as_percent_of_their_mean_size": 6.7}, "RPBE against r²SCAN": {"on_each_member's_sign": {"agree": 4, "disagree": 0}, "on_each_pair's_order": {"agree": 6, "disagree": 0}, "mean_difference": 0.157, "mean_absolute_difference_as_percent_of_the_mean_size": 15.9, "mean_absolute_difference_in_changes_between_members_as_percent_of_their_mean_size": 21.5}}}, {"quantity": "change in the ideal work of separation, in eV for each guest, when the boundary is parted into two free faces, with the guest in its lowest form on or just under either face", "methods_and_checks": ["r²SCAN relaxations, from a learned potential's search, with the other methods as single points on those structures, scaled to their own lattices. They're at 0 K, with one guest in a small periodic cell. A guest is kept to its named sort of site, in the bulk too, though it may prefer another. In our tests on 6 cases in conducting compounds, twice the area moved the lowest segregation energy by 0.03 eV on average (3% of the mean size, and at most 0.05 eV), and the change in the work of separation by 0.02 eV on average (2% of the mean size, and at most 0.03 eV). Harder searches on other potentials found a form over 0.05 eV lower, in the bulk or at the boundary, in 1 of 20 random cases, and on the faces in 1 of 20. The wider cells were of NiAl, RuAl and TiN, the searches were in those, ZrN and TaN, and neither had a silicide or an antisite. Too few measurements could be compared to pass or fail our changes to cohesion in conducting compounds. r²SCAN had the right sign for 0 of 2 guests that mechanical tests find to strengthen NiAl's boundaries, or for 2 of 2 with the guest left where the cut finds it. No other compound was checked."], "members": [{"member": "(011) twin boundary", "r²SCAN": -0.68, "PBEsol": -0.66, "RPBE": -0.48}, {"member": "(101) twin boundary", "note": "So its faces are metastable, and the value of a guest that disturbs them is unsure by up to about 1.3 eV.", "r²SCAN": -1.07, "PBEsol": -1.04, "RPBE": -0.97}, {"member": "(110) twin boundary", "note": "So its faces are metastable, and the value of a guest that disturbs them is unsure by up to about 0.3 eV.", "r²SCAN": -0.75, "PBEsol": -0.74, "RPBE": -0.44}, {"member": "(111) twin boundary", "note": "A form that counts on the faces moves three or more of the host's atoms by over 0.6 Å in this narrow cell, so its energy may depend on the coverage. ", "r²SCAN": -0.32, "PBEsol": -0.25, "RPBE": -0.23}], "agreement": {"margin": 0.05, "all methods": {"on_each_member's_sign": {"agree": 4, "disagree": 0}, "on_each_pair's_order": {"agree": 5, "disagree": 0, "too_close_to_tell": 1}}, "PBEsol against r²SCAN": {"on_each_member's_sign": {"agree": 4, "disagree": 0}, "on_each_pair's_order": {"agree": 6, "disagree": 0}, "mean_difference": 0.0325, "mean_absolute_difference_as_percent_of_the_mean_size": 4.6, "mean_absolute_difference_in_changes_between_members_as_percent_of_their_mean_size": 8.2}, "RPBE against r²SCAN": {"on_each_member's_sign": {"agree": 4, "disagree": 0}, "on_each_pair's_order": {"agree": 5, "disagree": 0, "too_close_to_tell": 1}, "mean_difference": 0.175, "mean_absolute_difference_as_percent_of_the_mean_size": 24.8, "mean_absolute_difference_in_changes_between_members_as_percent_of_their_mean_size": 32.8}}}]}